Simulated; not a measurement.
{"formula": "Rb3OsBr2F6", "space_group": "P-3m1", "property": "refractive index and optical absorption", "method": {"name": "r²SCAN by independent particles, moved to HSE06's gap, without excitons, local fields, phonons or spin–orbit coupling", "program": "dft", "known_error": "We have no test on magnets, and in our tests on 54 other crystals with direct gaps over 1.2 eV, it missed the refractive index measured below the gap by 3% on average."}, "notes": ["In a magnet one shift for all transitions is crude, and those within an ion's own shell, which colour many such crystals, are missing. If p, d or f levels of Os form a band edge, spin–orbit coupling mixes them, which can brighten a weak or forbidden transition, though not one that parity forbids.", "Spin–orbit coupling, which is left out, may change the gap and this spectrum.", "The onsets share the error of HSE06's gap. In our one test on a magnet of a 4d or 5d metal HSE06's gap was about 2 eV wider than the measured one, and in 44 magnetic insulators of 3d metals it missed by 0.7 eV on average.", "The remaining notes are on the crystal's structure and ground state.", "With spin–orbit coupling a gap in r²SCAN is usually too narrow, so it needn't be nearer the real one than the gap without.", "The magnetic orders were compared without spin–orbit coupling, which is strong on Os, and can change which is lowest.", "r²SCAN can choose the wrong magnetic order, or give one to a crystal that really has none."], "caution": "The crystal's structure or ground state is in some doubt; see the notes after the results.", "values": {"refractive_index_at_long_wavelengths": 1.6, "electronic_permittivity": 2.57, "refractive_index_at_589_nm": 1.64, "refractive_index_at_589_nm_by_polarisation": {"across c": 1.64, "along c": 1.63}, "birefringence_at_long_wavelengths": 0.008, "birefringence_at_589_nm": 0.003, "abbe_number": 16, "onset_of_direct_absorption_at_1_per_μm_eV": 2.83, "onset_above_band_gap_eV": 0.01, "onset_of_direct_absorption_at_10_per_μm_eV": 5.86, "direct_absorption_at_589_nm_per_μm": 0, "efficiency_of_an_ideal_solar_cell_0.5_μm_thick_by_direct_absorption_percent": 5.1}, "structure": {"cell": {"a": 8.446, "c": 4.683}, "sites": [["Rb", "3e", 0.5, 0, 0], ["Os", "1b", 0, 0, 0.5], ["Br", "2d", "1/3", "2/3", 0.4911], ["F", "6i", 0.1063, 0.8937, 0.7306]], "relaxed_in": "r²SCAN", "starting_structure": "a calculated one from the Alexandria database"}, "ground_state": {"method": "r²SCAN", "program": "dft", "energy_above_hull_meV_per_atom": 40, "magnetic_order": "antiferromagnetic"}, "notes_on_the_results": {"notes": ["Every transition is moved up by 0.83 eV, which makes the least direct gap 2.83 eV, as in HSE06. That is also its band gap, to within 0.02 eV.", "The transition across r²SCAN's least direct gap is forbidden or nearly so: its Kane energy 2|p|²/m is under 0.01 eV. No transition at that point up to 3.0 eV higher has a mean Kane energy of 1 eV.", "The polarisations' onsets lie close together: their spread, from where one reaches 1 per μm to where all do, is 0.05 eV.", "Up to 10 eV, the mean ε₂, smoothed by 0.1 eV, has peaks of 0.53 at 3.0 eV, 2.8 at 6.3 eV and 3.9 at 9.3 eV.", "Sunlight (AM1.5G) offers 2.9 mA/cm² above the band gap of 2.82 eV, of which a film 500 nm thick on a mirror, with no reflection at its front, absorbs 2.2. With only the radiative loss of a perfect absorber with that gap, a film's efficiency would be 5.1%.", "The remaining notes are on the crystal's structure and ground state.", "The crystal's relaxation began in space group C2/m with 12 atoms in the primitive cell, and ended within 0.03 Å of the higher symmetry of space group P-3m1.", "Without a U, the gap in r²SCAN of a compound with moments on an open d shell can be several times too narrow."]}, "run_times": {"this_property": ["HSE06 single point with band energies (24 atoms, 16 k-points, bands at 4 k-points, spin-polarised): 89 s on 16 vCPUs (Intel Xeon).", "r²SCAN single point with independent-particle optics (24 atoms, 72 k-points, 36-point k-mesh for the optics, 215 bands, k·p interpolation between the k-points, spin-polarised): 1.8 min on 16 vCPUs (Intel Xeon).", "r²SCAN single point with independent-particle optics (24 atoms, 72 k-points, 1 k-point for the optics, 51 empty bands, spin-polarised): 62 s on 16 vCPUs (Intel Xeon).", "Together these used 69 vCPU-minutes."]}}